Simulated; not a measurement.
{"formula": "Sr2Pd3CuZn4", "space_group": "P-4m2", "property": "orbital make-up of the electronic states", "method": {"name": "r²SCAN, with Löwdin's projections of the states", "program": "our DFT code", "known_error": "In our tests on 61 crystals, our DFT code and VASP agreed within 0.05 eV on a centre and 1 point on a share nine times in ten, but another choice of orbitals often changes a share by 10 to 60% of itself, and typically moves a centre by 0.1 eV, or by 0.3 for an early metal's d and 0.7 for a metal's p."}, "notes": ["Our DFT code projects the states on free atoms' orbitals, made orthogonal by Löwdin's method, and our own script averages over energy, so counts and shares are approximate.", "A shell's centre is the mean energy of the middle 80% of its filled states, over all its element's atoms, and its marks are the means around their 10% and 90% points. Its count includes its share of the bonds, so a formally empty shell has one too.", "In our tests against measurement (in arXiv:1505.05245 and arXiv:2007.11150), r²SCAN put the d states of Zn and Cd 1.6 to 3.2 eV too high.", "Energies are from the Fermi level, and states are counted down to −12 eV, or −17 for Zn 3d. A shell may have gaps between its marks, so its centre is a mean and needn't be a level. Weight in a distant band can pull a mark far out, and the centre too.", "Densities of states are of both spins, and are converged to about 5%, except beside narrow peaks and in dips. Those at the Fermi level are averaged over about 0.1 eV, so beside a steep edge they take in its tail.", "The empty d shell of Sr is projected on for the shares, and not for the counts.", "The d shell of Sr is wide enough to take in part of the neighbours' states, so its weight at the Fermi level can be too high."], "caution": "Some of these results are doubtful; see the notes after them.", "values": {"filled_shells": {"Pd 4d": {"electrons_per_atom": 9.7, "centre_eV": -3.09, "lower_mark_eV": -4.5, "upper_mark_eV": -2.2}, "Cu 3d": {"electrons_per_atom": 9.9, "centre_eV": -2.94, "lower_mark_eV": -3.7, "upper_mark_eV": -2.4}, "Zn 3d": {"electrons_per_atom": 10.0, "centre_eV": -7.35, "lower_mark_eV": -7.6, "upper_mark_eV": -7.1}}, "states_at_the_fermi_level_per_eV_per_atom": 0.36, "mean_states_per_eV_per_atom_in_ranges_from_the_fermi_level": {"−1.5 to 0 eV": 0.33, "−0.3 to 0 eV": 0.32, "0 to 0.3 eV": 0.4, "0 to 1.5 eV": 0.48}, "shares_at_the_fermi_level_percent": {"Sr 4d": 25, "Pd 4d": 12, "Cu 3d": 2, "Zn 3d": 1, "the rest": 61}, "states_at_the_fermi_level_per_eV_per_atom_of_its_element": {"Sr 4d": 0.45, "Pd 4d": 0.14, "Cu 3d": 0.07, "Zn 3d": 0.007}}, "structure": {"cell": {"a": 4.381, "c": 10.168}, "sites": [["Sr", "2g", 0, 0.5, 0.2456], ["Pd", "1a", 0, 0, 0], ["Pd", "2g", 0, 0.5, 0.628], ["Cu", "1b", 0.5, 0.5, 0], ["Zn", "1c", 0.5, 0.5, 0.5], ["Zn", "1d", 0, 0, 0.5], ["Zn", "2g", 0, 0.5, 0.8785]], "relaxed_in": "r²SCAN", "starting_structure": "a calculated one from the Alexandria database"}, "ground_state": {"method": "r²SCAN", "program": "our DFT code", "energy_above_hull_meV_per_atom": 38, "magnetic_order": "none"}, "notes_on_the_results": {"notes": ["Within 1.5 eV of the Fermi level the density of states, per eV and atom and averaged over about 0.1 eV, is highest (0.52) at +1.25 eV. Within 1.5 eV of the Fermi level it is lowest (0.26) at −1.05 eV.", "The rest of the states lies in shells that aren't named, such as most elements' outer s, or in no orbital, as between the atoms. At the Fermi level it is so large that the named shells are a poor description. Most metals' empty p shells aren't projected on, so their neighbours' counts and shares take in part of that weight."]}, "run_times": {"this_property": ["Our DFT code, r²SCAN single point with density of states, 2 runs (10 atoms, 256 k-points, 1,575-point k-mesh for the density of states): 31 to 32 s each on 16 vCPUs (AMD EPYC).", "Of these, the runs added for the analysis of the shells (methods run: r²SCAN) used 8.5 vCPU-minutes.", "Of these, the runs added for the analysis of the Fermi level (methods run: r²SCAN) used 8.3 vCPU-minutes.", "A calculation may also rest on runs that weren't added for it."]}}